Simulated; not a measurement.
{"formula": "TmIrGe", "space_group": "Pnma", "property": "Bader charges", "method": {"name": "r²SCAN, with Bader's analysis of the density", "program": "our DFT code", "known_error": "In our tests on ten compounds of lanthanides with 4f in the core, our DFT code's charge on the lanthanide was 0.03 to 0.08 e higher than VASP's, and no other element's differed by more."}, "notes": ["A Bader charge is not an oxidation state: in a salt it's usually smaller, and in an alloy it also counts how the atoms share the space.", "Our own script averages the atoms' charges, and gives any maximum of the density on a bond between two like atoms of a non-metal or metalloid to those atoms.", "Electrons between the atoms, as in an electride, count as an atom's unless the density has a maximum there.", "The values leave out spin–orbit coupling.", "The remaining notes are on the crystal's structure and ground state.", "Tm is calculated as trivalent, with its 4f electrons held in the core, so their moment and levels are left out. Its PAW file is pslibrary's, regenerated with an added f projector that was set by agreement with VASP.", "The ground state's values with spin–orbit coupling are our DFT code's without it, plus the changes that VASP finds in r²SCAN, since our DFT code can't add it with our PAW files that hold 4f electrons in the core."], "values": {"mean_charges_e": {"Tm": 1.65, "Ir": -1.44, "Ge": -0.21}, "mean_basin_volumes_Å3": {"Tm": 14.4, "Ir": 23.2, "Ge": 16.4}}, "structure": {"cell": {"a": 6.751, "b": 4.244, "c": 7.546}, "sites": [["Tm", "4c", 0.0071, 0.25, 0.192], ["Ir", "4c", 0.1608, 0.25, 0.5631], ["Ge", "4c", 0.2899, 0.25, 0.887]], "relaxed_in": "r²SCAN", "starting_structure": "a calculated one from the Materials Project"}, "ground_state": {"method": "r²SCAN", "program": "our DFT code", "energy_above_hull_meV_per_atom": 0, "magnetic_order_without_4f_moments": "none"}, "run_times": {"this_property": ["Our DFT code, r²SCAN single point with Bader charges (12 atoms, 420 k-points): 22 s on 16 vCPUs (AMD EPYC)."]}}